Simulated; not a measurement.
{"formula": "BaZrV2O8", "space_group": "C2/m", "property": "electric field gradients and quadrupole couplings", "method": {"name": "r²SCAN", "program": "dft", "known_error": "In our tests on 74 crystals, 83 quadrupole couplings of various elements lay typically 10% from the measured ones, and within 25% four times in five, though small ones can be far off."}, "notes": ["The gradients are for atoms at rest. Vzz is the tensor's principal value of largest size. A coupling is the size of eQVzz/h, for the isotope's tabulated quadrupole moment Q (Stone, IAEA, INDC(NDS)-0833, 2021). A site's number counts its element's sites in the structure's order.", "The remaining notes are on the crystal's structure and ground state.", "In our tests on thirteen oxides of pentavalent V, the gap in r²SCAN was from 13% narrower than the measured one to 30% wider, and more often wider."], "caution": "Some of these results are doubtful; see the notes after them.", "structure": {"cell": {"a": 8.896, "b": 5.722, "c": 7.77, "beta": 92.94}, "sites": [["Ba", "2a", 0, 0, 0], ["Zr", "2c", 0, 0, 0.5], ["V", "4i", 0.3697, 0, 0.7194], ["O", "4i", 0.2276, 0, 0.565], ["O", "4i", 0.3062, 0, 0.9157], ["O", "8j", 0.024, 0.2472, 0.3037]], "relaxed_in": "r²SCAN", "starting_structure": "a calculated one from the Open Quantum Materials Database"}, "values": {"sites": {"Ba": {"Vzz_1e21_V_per_m2": -13.4, "asymmetry": 0.28, "isotope": "137Ba", "quadrupole_coupling_size_MHz": 76.6, "highest_NQR_line_MHz": 38.8}, "Zr": {"Vzz_1e21_V_per_m2": -4.87, "asymmetry": 0.75, "isotope": "91Zr", "quadrupole_coupling_size_MHz": 20.7, "highest_NQR_line_MHz": 5.71}, "V": {"Vzz_1e21_V_per_m2": 1.6, "asymmetry": 0.95, "Vzz_axis": "along a", "isotope": "51V", "quadrupole_coupling_size_MHz": 2.01, "highest_NQR_line_MHz": 0.388}, "O1": {"Vzz_1e21_V_per_m2": 2.31, "asymmetry": 0.59, "isotope": "17O", "quadrupole_coupling_size_MHz": 1.43, "highest_NQR_line_MHz": 0.406}, "O2": {"Vzz_1e21_V_per_m2": -0.6, "asymmetry": 0.21, "isotope": "17O", "quadrupole_coupling_size_MHz": 0.372, "highest_NQR_line_MHz": 0.111}, "O3": {"Vzz_1e21_V_per_m2": 2.45, "asymmetry": 0.26, "isotope": "17O", "quadrupole_coupling_size_MHz": 1.52, "highest_NQR_line_MHz": 0.45}}}, "ground_state": {"method": "r²SCAN", "program": "dft", "energy_above_hull_meV_per_atom": 0, "magnetic_order": "none"}, "notes_on_the_results": {"notes": ["By Löwdin's projections, V's d orbitals hold 3.26 electrons, and dxy + dx²−y² − (dxz + dyz)/2 − dz² is +0.03, with z along the axis of Vzz. These counts move charge from anions to cations, so they compare only between sites with like neighbours, and to about 0.03 electron. A positive imbalance makes Vzz more positive, but uneven p orbitals, which aren't counted, often outweigh it.", "Where the asymmetry is near 1, Vzz's sign and axis say little."]}, "run_times": {"this_property": ["r²SCAN single point with electric field gradients (12 atoms, 196 k-points): 25 s on 4 vCPUs (Intel Xeon).", "r²SCAN single point (12 atoms, 196 k-points): 29 s on 4 vCPUs (Intel Xeon).", "Together these used 3.6 vCPU-minutes."]}}